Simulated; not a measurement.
{"title": "On GaN(0001), with three F for every four top Ga atoms, one Ga atom takes 1 NMe₂ in exchange for the surface's halide", "sort": "ligand exchange", "process": "A model of a step in thermal atomic layer etching. Materials and reagents are varied systematically, so this pair needn't be a known or workable etch.", "surface": "GaN(0001), with three F for every four top Ga atoms. The reacting atom is one of the top Ga atoms, chosen for its bonds to F. It starts with 3 N and 3 F as neighbours, of which no F is terminal.", "notation": "Each energy is that of its equation's right side less the left, so it's negative where energy is released. What isn't in square brackets is a gas. NMe₂ is dimethylamide.", "series": [{"series": "On fluorides and fluorinated surfaces, a metal atom takes 1 NMe₂ in exchange for the surface's halide", "what_changes": "the surface", "here": "GaN(0001), with three F for every four top Ga atoms"}, {"series": "On GaN(0001), with three F for every four top Ga atoms, one Ga atom takes 1 of an anionic ligand in exchange for the surface's halide", "what_changes": "the ligand", "here": "NMe₂"}, {"series": "On GaN(0001), with three F for every four top Ga atoms, one Ga atom takes one NMe₂ after another", "what_changes": "their number", "here": 1}], "method": {"slab": "The slab was cut from the bulk crystal, with 4 bilayers, and H on three in four of the back's N atoms, which fills its bands. The lowest 2 bilayers and those H are held. A search with a learned potential then led to a lower form of its top, which DFT confirmed and relaxed. For this record DFT relaxed all but the 76 held atoms of the slab's 152 (Ga₆₄N₆₄H₁₂F₁₂), in a periodic cell of 12.71 by 12.71 Å at 120° (1.40 nm²) that is 30 Å high.", "dft": "Plane-wave PAW DFT in our DFT code, with a cutoff of 570 eV (around which the plane waves fade out), the Γ point alone, Gaussian smearing of 0.02 eV and a dipole correction. Each gas is one molecule in a box, at the same cutoff. Structures were converged on r²SCAN+rVV10's own forces, to 0.03 eV/Å unless a doubt says otherwise, by our optimiser, in which a learned potential only chooses the next point. Each energy is then a single point with a search for lower electronic states, magnetic ones included. The values in HSE06-D3(BJ), rev-vdW-DF2, RPBE and ωB97M-V are such single points on r²SCAN+rVV10's structures, and not those methods' own minima or saddles. RPBE has no dispersion term, so can put a state that dispersion binds, as it does a large adsorbed molecule, far too high.", "search": "Each changed surface was searched with the potential PET-MAD-S 1.6, learned from r²SCAN without spin, with D3(BJ) added, in 144 relaxations from random starts, short hot dynamics, ligands placed anew and hops of anions. Only forms in which every ligand is whole and bonded to the reacting atom, and no other metal atom has moved by over 1.6 Å, were counted. Molecules' shapes and spins were searched with the learned potential OrbMol-v2. DFT relaxed the lowest one or few of each, and its own lowest is given. A lower form may exist."}, "known_errors": ["This sort missed our check against the temperatures at which chlorosilanes and TiCl₄ begin to etch fluoride powders, which tests only an order. Over 17 cases, the energy of an atom's whole removal from one flat face in r²SCAN+rVV10 put 28 of 38 like pairs (74%) in the measured order, where the mark was 75% and chance gives 50%. Those cases rest on seven slabs, and no other ligand or sort of surface was tested.", "A search with twice the effort and another seed led DFT to a form of one of the changed surfaces over 0.1 eV lower in 11 of 46 repeated cases (by up to 1.33 eV). Those repeats were made without any deeper search. On halides, slabs with 1.5 to 2.1 times the atoms changed 12 cases' energies by 0.076 eV on average (2.1% of their mean size), and by at most 0.22. VASP, on the same structures and where it found the same total moments, changed 26 cases' energies by 0.035 eV on average (1.3% of their mean size), and by at most 0.18. A finer k-mesh changed 24 cases' energies by 0.007 eV on average (0.2% of their mean size), and by at most 0.08.", "With two or more ligands on the atom, one search alone can miss a far lower form. ", "Molecules and crystals passed our check of the changes between like cases, against measured or tabulated enthalpies, which include the vibrations that these energies lack. r²SCAN+rVV10's mean errors, with their shares of the enthalpies' mean size, were 0.17 eV (5%) for 19 sublimations of halides, 0.10 eV (9%) for 13 gaseous dimers and adducts, 0.31 eV (33%) for 9 gas reactions that each exchange two to four F for Cl (half of it from InF₃ alone) and 0.33 eV (35%) for 4 reactions that form gaseous acetylacetonates. In the first two groups its values mostly lie above the enthalpies. On r²SCAN+rVV10's structures the four shares were 4, 8, 50 and 52% in HSE06-D3(BJ); 11, 10, 39 and 46% in rev-vdW-DF2; 43, 42, 41 and 53% in RPBE; 4, 5, 35 and 24% in ωB97M-V.", "Energies are electronic ones, extrapolated to no smearing, with no zero-point, thermal or entropy terms and no spin–orbit coupling. They hold for this slab and coverage, and the slab's size wasn't varied for this case.", "These are differences between minima. No barrier was calculated, nor any decomposition of the ligands, and each gas is the one written molecule, though some would condense or form larger ones."], "doubts": ["The slab is undoped, so the field of the crystal's spontaneous polarisation isn't screened by carriers."], "values": [{"quantity": "energy to take up the last ligand from its acid", "definition": "[the starting surface] + HNMe₂ → [the surface with 1 NMe₂ on its Ga atom and 1 F fewer] + HF", "eV": {"r²SCAN+rVV10": -0.07, "HSE06-D3(BJ)": -0.27, "rev-vdW-DF2": -0.09, "RPBE": 0.51, "ωB97M-V": -0.08}, "agreement": "The 4 methods with dispersion agree on the sign, and span 0.20 eV. RPBE, without dispersion, has the opposite sign to r²SCAN+rVV10."}, {"quantity": "energy to take up the last ligand from another reagent", "definition": "[the starting surface] + Ga(NMe₂)₃ → [the surface with 1 NMe₂ on its Ga atom and 1 F fewer] + GaF(NMe₂)₂", "eV": {"r²SCAN+rVV10": -0.81, "HSE06-D3(BJ)": -0.95, "rev-vdW-DF2": -0.79, "RPBE": -0.4, "ωB97M-V": -0.78}, "agreement": "The 4 methods with dispersion agree on the sign, and span 0.17 eV, or 21% of r²SCAN+rVV10's value. RPBE, without dispersion, has the same sign as r²SCAN+rVV10."}], "notes": ["With 1 NMe₂, 5 of the surface's own F have gone to new sites, and that state's energy includes this, on which the methods can differ much."], "states": {"about": "All of these are r²SCAN+rVV10's, unless a key names another method. An atom's number is its place in the cell, and a bonded neighbour is any atom within about 1.3 times the sum of the covalent radii. A slab's gap and edges are those of the whole thin slab at its k-points, surface states and underside included, so they aren't the material's own. The dipole is the whole cell's, and is positive where its positive end is on top. Numbers differ from state to state. Positions are those of the reacting atom, its ligands and their bonded neighbours, or of the atoms around a vacancy, with the vacuum along +z.", "each": [{"state": "the starting surface", "formula": "Ga₆₄N₆₄H₁₂F₁₂", "bonded_neighbours_Å": {"Ga127": "N107 1.98, N111 1.98, N100 1.99, F144 2.08, F147 2.12, F151 2.23"}, "bonds_that_tie_it_to_the_surface_Å": {"Ga127": [1.98, 1.98, 1.99, 2.08, 2.12, 2.23]}, "bader_charges_e": {"Ga127": 1.9}, "gap_eV": {"r²SCAN+rVV10": 2.46, "HSE06-D3(BJ)": 3.31}, "band_edges_from_the_vacuum_eV": {"r²SCAN+rVV10": {"highest_filled": -8.17, "lowest_empty": -5.71}, "HSE06-D3(BJ)": {"highest_filled": -8.77, "lowest_empty": -5.46}}, "dipole_e_Å": -3.0, "positions_Å": "N100 4.76 9.99 14.63; N107 3.06 7.34 14.71; N111 1.66 10.11 14.63; Ga127 3.17 9.15 15.49; F144 3.44 10.85 16.66; F147 4.53 8.06 16.69; F151 1.40 8.51 16.68"}, {"state": "the surface with 1 NMe₂ on its Ga atom and 1 F fewer", "formula": "Ga₆₄C₂H₁₈N₆₅F₁₁", "other_starts_relaxed_by_dft_lie_higher_by_eV": [0.07, 0.07, 0.07], "bonded_neighbours_Å": {"Ga127": "N100 1.97, N111 1.98, N107 2.03, N152 2.08"}, "bonds_that_tie_it_to_the_surface_Å": {"Ga127": [1.97, 1.98, 2.03]}, "ligands'_bonds_to_metal_atoms_Å": ["NMe₂: N152–Ga120 2.11, N152–Ga127 2.08"], "rise_from_its_starting_place_Å": 0.01, "bader_charges_e": {"Ga127": 1.68, "N152": -1.2, "sum over the ligands": -0.37}, "gap_eV": {"r²SCAN+rVV10": 2.49, "HSE06-D3(BJ)": 3.33}, "band_edges_from_the_vacuum_eV": {"r²SCAN+rVV10": {"highest_filled": -7.82, "lowest_empty": -5.33}, "HSE06-D3(BJ)": {"highest_filled": -8.44, "lowest_empty": -5.11}}, "dipole_e_Å": -2.73, "positions_Å": "N100 4.82 10.07 14.65; N107 3.07 7.38 14.89; N111 1.59 10.17 14.78; Ga120 4.65 11.90 15.48; Ga127 3.22 9.31 15.50; N152 3.78 10.68 16.96; C153 4.86 10.23 17.88; C154 2.70 11.23 17.81; H155 5.23 11.08 18.47; H156 5.72 9.85 17.32; H157 4.52 9.43 18.53; H158 1.76 11.34 17.25; H159 2.98 12.20 18.22; H160 2.45 10.53 18.61"}, {"state": "HNMe₂", "formula": "C₂H₇N", "bonded_neighbours_Å": {"H1": "N2 1.01"}, "bader_charges_e": {"H1": 0.34, "N2": -1.03}}, {"state": "HF", "formula": "HF", "bonded_neighbours_Å": {"H1": "F2 0.92"}, "bader_charges_e": {"H1": 0.72, "F2": -0.72}}, {"state": "Ga(NMe₂)₃", "formula": "GaC₆H₁₈N₃", "bonded_neighbours_Å": {"Ga1": "N11 1.81, N20 1.81, N2 1.81"}, "bader_charges_e": {"Ga1": 1.65, "N20": -1.27}}, {"state": "GaF(NMe₂)₂", "formula": "GaC₄H₁₂N₂F", "bonded_neighbours_Å": {"Ga1": "F2 1.76, N3 1.79, N12 1.79"}, "bader_charges_e": {"Ga1": 1.75, "F2": -0.75, "N12": -1.28}}]}, "run_times": ["r²SCAN+rVV10 relaxation in our DFT code, with the learned potential PET-MAD choosing the steps, 5 runs (152 to 160 atoms): 86 to 162 s each on 16 vCPUs (AMD EPYC, Intel Xeon).", "r²SCAN+rVV10 single point in our DFT code, with a search for lower electronic states, 5 runs (152 to 160 atoms): 97 to 203 s each on 16 vCPUs (AMD EPYC, AMD EPYC 9755, Intel Xeon 6975P-C).", "search for low forms with the learned potential PET-MAD and D3(BJ), 2 runs (152 to 160 atoms): 1,627 to 3,338 s each on 16 vCPUs (Intel Xeon).", "rev-vdW-DF2 single point in our DFT code, with a search for lower electronic states, 2 runs (152 to 160 atoms): 120 to 170 s each on 16 vCPUs (Intel Xeon, Intel Xeon 6975P-C).", "RPBE single point in our DFT code, with a search for lower electronic states, 2 runs (152 to 160 atoms): 100 to 164 s each on 16 vCPUs (AMD EPYC 9755, Intel Xeon).", "HSE06-D3(BJ) single point in our DFT code, with a search for lower electronic states (152 atoms): 371 s on 16 vCPUs (AMD EPYC).", "ωB97M-V single point in our DFT code, with a search for lower electronic states (152 atoms): 1,435 s on 16 vCPUs (Intel Xeon).", "HSE06-D3(BJ) single point in our DFT code, with a search for lower electronic states (160 atoms): 19 s on one H100.", "ωB97M-V single point in our DFT code, with a search for lower electronic states (160 atoms): 45 s on one H100.", "search for a molecule's low forms with the learned potential OrbMol-v2, 4 runs (2 to 28 atoms): 16 to 105 s each on 8 vCPUs (AMD EPYC, Intel Xeon).", "r²SCAN+rVV10 relaxation of a molecule in our DFT code, with the learned potential OrbMol-v2 choosing the steps, 4 runs (2 to 28 atoms): 12 to 39 s each on 16 vCPUs (AMD EPYC).", "r²SCAN+rVV10 single point of a molecule in our DFT code, with a search for lower electronic states, 2 runs (2 to 10 atoms): 32 to 39 s each on 8 vCPUs (AMD EPYC).", "rev-vdW-DF2 single point of a molecule in our DFT code, with a search for lower electronic states, 2 runs (2 to 10 atoms): 18 to 26 s each on 8 vCPUs (AMD EPYC).", "RPBE single point of a molecule in our DFT code, with a search for lower electronic states, 2 runs (2 to 10 atoms): 9 to 13 s each on 8 vCPUs (AMD EPYC).", "HSE06-D3(BJ) single point of a molecule in our DFT code, with a search for lower electronic states, 2 runs (2 to 10 atoms): 19 to 29 s each on 8 vCPUs (AMD EPYC).", "ωB97M-V single point of a molecule in our DFT code, with a search for lower electronic states, 2 runs (2 to 10 atoms): 66 to 83 s each on 8 vCPUs (AMD EPYC).", "r²SCAN+rVV10 single point of a molecule in our DFT code, with a search for lower electronic states, 2 runs (20 to 28 atoms): 36 to 44 s each on 16 vCPUs (AMD EPYC).", "rev-vdW-DF2 single point of a molecule in our DFT code, with a search for lower electronic states, 2 runs (20 to 28 atoms): 24 s each on 16 vCPUs (AMD EPYC).", "RPBE single point of a molecule in our DFT code, with a search for lower electronic states, 2 runs (20 to 28 atoms): 15 to 16 s each on 16 vCPUs (AMD EPYC).", "HSE06-D3(BJ) single point of a molecule in our DFT code, with a search for lower electronic states, 2 runs (20 to 28 atoms): 13 to 15 s each on one H200.", "ωB97M-V single point of a molecule in our DFT code, with a search for lower electronic states, 2 runs (20 to 28 atoms): 17 to 29 s each on one H200."]}